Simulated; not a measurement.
{"material": "amorphous SiO₂/largely crystalline HfO₂ with an oxide layer of 75% Mg and 25% Sc", "family": "dipole layers between amorphous silica and largely crystalline hafnia", "design": {"dopant": "Mg", "codopant": "Sc", "share": 25}, "added_cations_1e14_per_cm2": {"Mg": 5.44, "Sc": 1.81}, "method": "Learned potentials made this structure. NEP89 quenched the two films, and PET-MAD relaxed them, and then, with every mass set to 25 u, melted the middle of the stack at 5000 K, held it at 3200 K for 4.5 ps, cooled it to 1400 K in 9 ps and then to 100 K, and relaxed it. r²SCAN at 500 eV (PAW, Γ point, dipole correction) then relaxed it for up to 12 steps, towards 0.12 eV/Å. Atoms tagged 0 stayed where the potentials put them, and those tagged 2 moved as one body. The undoped stacks' and crystalline oxides' values were calculated beforehand in the DFT code, with the same PAW files. A threshold shift is the vacuum step of a blank, which is the same stack with a layer of HfO₂, less this stack's.", "check_against_measurements": "This method missed its check: for six elements, differences between mean shifts were 0.32 V off, where 0.25 was allowed and predicting no change gives 0.44. That supports a large change's direction, and not its size. The other quantities are unchecked. Measured with Sc alone, in other stacks: −0.05 V for a whole film of its oxide, with fixed charge taken out (Adachi et al., ECS Transactions 11(4), 157, 2007).", "limits": "There is no silicon channel, gate metal or fixed charge, and the layer was put at the interface by hand. The potentials have no explicit long-range electrostatics. PET-MAD's energies favour large dipoles more than r²SCAN's do, so it probably exaggerates differences between layers. The slab's free faces can set its gap. The melt's height is fixed by an assumed volume for each oxide, which the added thickness mostly repeats.", "note": "This is one small glass. Its step scatters from glass to glass by 0.6 to 1.2 V, depending on the layer, so only the mean of many is a prediction. A state's shares are as the DFT code divides it among the atoms, and another division would give other shares.", "zero_of_the_shifts": "The blank only adds HfO₂ to HfO₂, which should shift nothing, yet its vacuum step lies 0.26 ± 0.05 V from that of the stack with no layer, for an unknown cause. So the zero of these shifts is unsure by about that much, and those from the blank were mostly more negative than the measured ones.", "threshold_shift_of_all_cells_V": {"mean": -0.385, "standard_error": 0.079, "cells": 128, "mean_from_the_stack_with_no_layer": -0.121}, "r2SCAN": {"vacuum_step_hafnia_less_silica_eV": -1.369, "slab_gap_eV": 4.017, "highest_filled_state_shares": {"Si": 0.0, "O": 0.94, "Hf": 0.03, "Sc": 0.0, "Mg": 0.02}, "lowest_empty_state_shares": {"Si": 0.0, "O": 0.39, "Hf": 0.58, "Sc": 0.02, "Mg": 0.01}, "threshold_shift_V": -0.653, "largest_force_left_eV_per_angstrom": 0.088, "dopants": {"Mg": {"effective_coordination_number": 4.33, "oxygen_bond_angstrom": 2.028, "share_of_its_oxygens_on_Si": 0.42, "share_of_its_oxygens_on_Hf": 0.71}, "Sc": {"effective_coordination_number": 5.28, "oxygen_bond_angstrom": 2.122, "share_of_its_oxygens_on_Si": 0.67, "share_of_its_oxygens_on_Hf": 0.42}}, "Si_O_Si_bridges": 42, "oxygens_on_one_Si": 12, "O_O_bonds": 0}, "structure_from_the_learned_potentials": {"cell_angstrom": [10.5, 10.5, 28.0], "elements": "Si O Si O Si O Si Si O O O Si O Si O O O Si O O O O Si O Si O O O O Si O O O O O O Si Si Si Si Si O O O O O Si O O O O O O O O O Si O O O Si Si O O O Si O Si O O Si Si O O Hf Hf O O Hf O Hf O O O O Hf Hf O Hf O Hf O O Hf O O O O O Hf O Hf O O O O Hf O O O O Hf O O Hf O O Hf Hf O O Hf O Hf Hf O Hf O O O Hf O O O Hf O O O O O O Hf Hf O O Sc Mg O O O O Sc Mg Mg O O Mg Mg Mg O O", "tags": "01010000111111011111110110011001001011101000011110000010000101001101001012122112212112211222111221112121111122121111221112221212122122122212122211111111111111111", "positions_angstrom": [[3.743, 9.258, 7.54], [4.415, 2.806, 11.6], [0.996, 9.025, 6.699], [1.777, 1.248, 12.505], [5.669, 6.847, 7.706], [3.729, 0.395, 7.754], [1.188, 6.043, 6.379], [9.689, 3.949, 6.148], [6.926, 9.896, 12.122], [4.468, 7.541, 12.662], [0.018, 3.356, 12.694], [8.754, 1.282, 9.65], [1.74, 7.074, 10.202], [1.789, 5.477, 10.733], [6.398, 7.084, 9.131], [9.189, 5.99, 13.494], [1.203, 1.369, 15.124], [8.274, 6.913, 12.593], [0.363, 4.838, 10.235], [9.124, 0.074, 10.659], [6.895, 6.934, 13.528], [8.815, 8.234, 15.384], [3.985, 4.706, 6.501], [7.948, 2.812, 13.211], [0.795, 0.656, 13.659], [5.349, 4.508, 5.575], [6.988, 3.467, 7.409], [8.898, 2.458, 10.783], [2.853, 1.439, 10.208], [10.188, 5.199, 8.814], [9.614, 4.097, 7.775], [9.757, 0.943, 13.185], [8.946, 6.193, 9.098], [3.477, 3.138, 6.739], [1.826, 5.903, 12.314], [4.702, 2.614, 8.821], [4.532, 3.722, 12.932], [8.217, 9.431, 11.337], [3.703, 2.861, 10.155], [4.295, 1.884, 7.436], [6.974, 2.838, 14.491], [2.595, 9.152, 6.391], [4.532, 5.652, 7.751], [8.241, 4.316, 5.443], [0.747, 9.041, 8.309], [2.879, 4.329, 10.193], [5.352, 6.356, 13.311], [8.104, 8.552, 9.972], [8.986, 8.348, 12.343], [8.18, 1.117, 6.404], [0.695, 7.567, 6.032], [9.844, 1.242, 8.414], [0.072, 10.287, 6.21], [0.232, 5.026, 5.562], [3.646, 9.961, 12.217], [2.716, 5.594, 5.976], [6.854, 4.629, 6.257], [5.634, 1.477, 6.624], [7.288, 1.22, 8.815], [5.427, 2.849, 13.945], [9.772, 1.103, 6.762], [9.305, 2.41, 12.415], [5.046, 8.304, 7.204], [3.22, 8.6, 8.933], [7.7, 6.256, 11.253], [7.806, 7.003, 9.831], [6.85, 6.189, 6.767], [1.733, 8.559, 9.53], [0.929, 5.877, 7.99], [10.278, 2.436, 5.964], [2.569, 0.363, 11.404], [7.044, 1.832, 7.319], [3.97, 6.323, 16.809], [3.148, 3.063, 20.545], [5.623, 1.318, 17.227], [1.9, 6.555, 22.131], [6.003, 4.809, 22.555], [6.99, 4.908, 18.574], [2.791, 5.707, 15.193], [0.753, 4.806, 22.557], [1.9, 3.057, 22.131], [9.296, 6.276, 16.928], [8.398, 3.056, 20.545], [4.348, 1.405, 18.859], [7.161, 4.322, 15.262], [9.812, 8.305, 21.027], [7.15, 3.057, 22.132], [6.882, 8.28, 18.641], [0.209, 1.155, 17.099], [0.756, 8.306, 22.551], [4.562, 8.309, 21.027], [5.677, 10.059, 20.741], [4.353, 4.782, 18.766], [3.047, 3.13, 18.357], [9.596, 1.269, 18.886], [0.755, 1.308, 22.554], [8.397, 6.56, 20.544], [7.069, 1.275, 18.764], [2.173, 3.998, 16.555], [5.7, 4.8, 16.911], [3.196, 4.811, 22.503], [7.986, 6.594, 18.504], [0.426, 6.554, 20.741], [3.155, 3.979, 13.832], [4.013, 10.106, 16.679], [2.618, 7.618, 14.646], [5.373, 8.455, 16.868], [1.297, 6.901, 17.391], [0.428, 3.058, 20.741], [3.146, 10.056, 20.543], [9.804, 3.052, 16.983], [9.813, 4.805, 21.028], [5.753, 8.897, 14.954], [4.277, 2.83, 16.606], [10.246, 8.293, 16.832], [1.269, 9.608, 13.856], [8.447, 1.311, 22.503], [1.899, 10.056, 22.128], [0.384, 4.882, 17.243], [9.222, 10.255, 16.81], [1.726, 4.731, 18.82], [9.813, 1.308, 21.027], [6.004, 1.307, 22.556], [7.148, 6.558, 22.13], [8.041, 10.047, 18.508], [3.197, 8.307, 22.502], [2.924, 6.456, 18.508], [3.196, 1.309, 22.496], [3.992, 8.255, 18.706], [8.444, 4.808, 22.5], [4.562, 4.809, 21.028], [1.835, 1.522, 18.136], [8.448, 8.308, 22.503], [8.396, 10.059, 20.546], [8.257, 3.072, 18.467], [5.676, 3.058, 20.743], [3.147, 6.558, 20.544], [6.005, 8.31, 22.554], [6.623, 10.032, 17.016], [0.424, 10.056, 20.741], [6.626, 3.043, 17.276], [4.564, 1.307, 21.025], [7.15, 10.058, 22.132], [5.676, 6.56, 20.74], [1.628, 9.587, 10.809], [2.476, 8.101, 12.713], [0.342, 5.032, 13.361], [5.248, 5.059, 12.342], [4.868, 5.759, 14.723], [9.51, 8.324, 18.73], [1.23, 9.682, 17.004], [8.135, 6.3, 15.251], [7.61, 9.93, 15.215], [2.77, 2.649, 15.237], [0.77, 5.442, 15.196], [7.008, 1.429, 15.32], [2.991, 10.244, 18.447], [5.358, 9.317, 13.012], [2.479, 9.453, 15.502], [6.639, 6.631, 16.712], [9.52, 4.782, 18.933]]}, "structure_after_r2SCAN": {"cell_angstrom": [10.5, 10.5, 28.0], "elements": "Si O Si O Si O Si Si O O O Si O Si O O O Si O O O O Si O Si O O O O Si O O O O O O Si Si Si Si Si O O O O O Si O O O O O O O O O Si O O O Si Si O O O Si O Si O O Si Si O O Hf Hf O O Hf O Hf O O O O Hf Hf O Hf O Hf O O Hf O O O O O Hf O Hf O O O O Hf O O O O Hf O O Hf O O Hf Hf O O Hf O Hf Hf O Hf O O O Hf O O O Hf O O O O O O Hf Hf O O Sc Mg O O O O Sc Mg Mg O O Mg Mg Mg O O", "tags": "01010000111111011111110110011001001011101000011110000010000101001101001012122112212112211222111221112121111122121111221112221212122122122212122211111111111111111", "positions_angstrom": [[3.743, 9.258, 7.54], [4.424, 2.792, 11.576], [0.996, 9.025, 6.699], [1.802, 1.255, 12.488], [5.669, 6.847, 7.706], [3.729, 0.395, 7.754], [1.188, 6.043, 6.379], [9.689, 3.949, 6.148], [6.957, 9.858, 12.135], [4.486, 7.531, 12.612], [0.034, 3.35, 12.684], [8.754, 1.28, 9.645], [1.732, 7.075, 10.19], [1.797, 5.479, 10.722], [6.398, 7.084, 9.131], [9.202, 5.967, 13.472], [1.232, 1.379, 15.097], [8.295, 6.897, 12.571], [0.367, 4.844, 10.234], [9.122, 0.066, 10.645], [6.913, 6.927, 13.495], [8.828, 8.195, 15.36], [3.985, 4.706, 6.501], [7.954, 2.795, 13.172], [0.819, 0.664, 13.638], [5.349, 4.508, 5.575], [6.988, 3.467, 7.409], [8.915, 2.455, 10.768], [2.848, 1.44, 10.187], [10.188, 5.199, 8.814], [9.614, 4.097, 7.775], [9.781, 0.939, 13.163], [8.946, 6.193, 9.098], [3.477, 3.138, 6.739], [1.844, 5.91, 12.301], [4.702, 2.614, 8.821], [4.553, 3.714, 12.9], [8.242, 9.414, 11.331], [3.699, 2.858, 10.144], [4.295, 1.884, 7.436], [6.984, 2.808, 14.451], [2.595, 9.152, 6.391], [4.532, 5.652, 7.751], [8.241, 4.316, 5.443], [0.747, 9.041, 8.309], [2.88, 4.329, 10.175], [5.376, 6.35, 13.26], [8.11, 8.546, 9.965], [9.026, 8.32, 12.311], [8.18, 1.117, 6.404], [0.695, 7.567, 6.032], [9.844, 1.242, 8.414], [0.072, 10.287, 6.21], [0.232, 5.026, 5.562], [3.659, 9.964, 12.196], [2.716, 5.594, 5.976], [6.854, 4.629, 6.257], [5.634, 1.477, 6.624], [7.288, 1.22, 8.815], [5.437, 2.822, 13.907], [9.772, 1.103, 6.762], [9.323, 2.404, 12.396], [5.046, 8.304, 7.204], [3.22, 8.6, 8.933], [7.707, 6.245, 11.238], [7.806, 6.998, 9.823], [6.85, 6.189, 6.767], [1.733, 8.56, 9.529], [0.929, 5.877, 7.99], [10.278, 2.436, 5.964], [2.578, 0.363, 11.386], [7.044, 1.832, 7.319], [4.011, 6.264, 16.783], [3.213, 3.023, 20.502], [5.68, 1.276, 17.191], [1.964, 6.515, 22.088], [6.067, 4.769, 22.512], [7.045, 4.863, 18.541], [2.838, 5.696, 15.163], [0.818, 4.766, 22.515], [1.965, 3.017, 22.088], [9.334, 6.232, 16.874], [8.462, 3.016, 20.503], [4.403, 1.366, 18.825], [7.164, 4.288, 15.218], [9.876, 8.265, 20.984], [7.214, 3.017, 22.089], [6.934, 8.238, 18.613], [0.255, 1.119, 17.06], [0.82, 8.266, 22.509], [4.627, 8.269, 20.984], [5.742, 10.019, 20.699], [4.409, 4.74, 18.738], [3.096, 3.097, 18.322], [9.657, 1.229, 18.843], [0.82, 1.268, 22.511], [8.461, 6.52, 20.502], [7.13, 1.231, 18.72], [2.241, 3.994, 16.515], [5.744, 4.745, 16.908], [3.261, 4.771, 22.461], [8.041, 6.554, 18.468], [0.49, 6.514, 20.699], [3.18, 3.98, 13.789], [4.06, 10.081, 16.646], [2.652, 7.618, 14.621], [5.419, 8.41, 16.842], [1.337, 6.874, 17.372], [0.492, 3.018, 20.698], [3.211, 10.016, 20.501], [9.855, 3.019, 16.942], [9.877, 4.765, 20.985], [5.763, 8.867, 14.928], [4.335, 2.8, 16.581], [10.292, 8.253, 16.778], [1.292, 9.615, 13.838], [8.512, 1.271, 22.46], [1.963, 10.016, 22.086], [0.431, 4.844, 17.204], [9.272, 10.223, 16.761], [1.773, 4.69, 18.785], [9.877, 1.268, 20.985], [6.069, 1.267, 22.514], [7.213, 6.518, 22.087], [8.097, 10.001, 18.466], [3.262, 8.267, 22.459], [2.964, 6.418, 18.472], [3.261, 1.269, 22.454], [4.046, 8.213, 18.652], [8.508, 4.768, 22.457], [4.627, 4.769, 20.985], [1.885, 1.499, 18.086], [8.512, 8.268, 22.461], [8.461, 10.019, 20.503], [8.317, 3.03, 18.427], [5.741, 3.018, 20.7], [3.212, 6.518, 20.502], [6.07, 8.27, 22.511], [6.672, 9.985, 16.985], [0.488, 10.016, 20.699], [6.7, 2.999, 17.234], [4.629, 1.267, 20.983], [7.215, 10.018, 22.09], [5.74, 6.52, 20.697], [1.63, 9.592, 10.8], [2.494, 8.096, 12.699], [0.364, 5.026, 13.347], [5.28, 5.044, 12.303], [4.885, 5.76, 14.668], [9.564, 8.283, 18.681], [1.271, 9.65, 16.968], [8.144, 6.267, 15.223], [7.628, 9.898, 15.171], [2.826, 2.639, 15.197], [0.807, 5.436, 15.17], [7.019, 1.394, 15.271], [3.044, 10.221, 18.407], [5.364, 9.311, 12.997], [2.53, 9.449, 15.476], [6.671, 6.587, 16.687], [9.571, 4.757, 18.89]]}, "run_times": ["melt and quench of 2 cells with the learned potential PET-MAD, 64 runs (161 atoms): 1,972 to 5,791 s each on 4 vCPUs (AMD EPYC, Intel Xeon).", "r²SCAN relaxation, 128 runs (161 atoms): 85 to 767 s each on 16 vCPUs (AMD EPYC, Intel Xeon).", "HSE06 single point, 4 runs (161 atoms): 411 to 1,130 s each on 16 vCPUs (AMD EPYC, Intel Xeon)."]}